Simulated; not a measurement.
{"series": "Ions by the loss of NHMe from MH2(NHMe), in the gas", "what_changes": "the central atom, M", "about": "These values are gathered from the members' own records, and the series may have further members that aren't given here. A pair of members is compared in the methods that have both. The methods disagree on it if two put it in opposite orders, each by more than any stated margin, and it's otherwise too close to tell if one is within that margin. Signs are counted likewise. A percentage is null where the mean size is within the margin. Agreement between methods doesn't show that they're right.", "quantities": [{"quantity": "the threshold at 0 K of dissociative attachment, with the electron on what is lost, in eV", "methods_and_checks": ["A threshold is the least energy that an electron has to bring for the parts at rest, with no barrier or resonance calculated, and a negative one means that the step gives out energy. Single points in PySCF, in a triple-zeta basis with diffuse functions (quadruple zeta for CCSD(T)), on ωB97X-D3(BJ) structures, with a shared spin–orbit shift and, unless the value is vertical, zero-point energy. A member may never have been made. Each ion has the lowest form that any start reached. Other isomers weren't searched for, and may lie lower. Thresholds of attachment aren't checked against measurements."], "members": [{"member": "e⁻ + BH2(NHMe) → BH2 + NHMe⁻", "ωB97M-V": 5.52, "PBE0-D3(BJ)": 5.47, "r²SCAN-D4": 5.3, "B2GP-PLYP-D3(BJ)": 5.43, "CCSD(T)": 5.42}, {"member": "e⁻ + AlH2(NHMe) → AlH2 + NHMe⁻", "ωB97M-V": 4.0, "PBE0-D3(BJ)": 3.84, "r²SCAN-D4": 3.8, "B2GP-PLYP-D3(BJ)": 3.97, "CCSD(T)": 3.94}, {"member": "e⁻ + GaH2(NHMe) → GaH2 + NHMe⁻", "ωB97M-V": 3.27, "PBE0-D3(BJ)": 3.27, "r²SCAN-D4": 3.22, "B2GP-PLYP-D3(BJ)": 3.38, "CCSD(T)": 3.34}, {"member": "e⁻ + InH2(NHMe) → InH2 + NHMe⁻", "ωB97M-V": 2.57, "PBE0-D3(BJ)": 2.55, "r²SCAN-D4": 2.47, "B2GP-PLYP-D3(BJ)": 2.64, "CCSD(T)": 2.6}, {"member": "e⁻ + PH2(NHMe) → PH2 + NHMe⁻", "ωB97M-V": 2.7, "PBE0-D3(BJ)": 2.67, "r²SCAN-D4": 2.5, "B2GP-PLYP-D3(BJ)": 2.63, "CCSD(T)": 2.59}, {"member": "e⁻ + AsH2(NHMe) → AsH2 + NHMe⁻", "ωB97M-V": 2.1, "PBE0-D3(BJ)": 2.15, "r²SCAN-D4": 2.03, "B2GP-PLYP-D3(BJ)": 2.14, "CCSD(T)": 2.08}, {"member": "e⁻ + SbH2(NHMe) → SbH2 + NHMe⁻", "ωB97M-V": 1.89, "PBE0-D3(BJ)": 1.94, "r²SCAN-D4": 1.83, "B2GP-PLYP-D3(BJ)": 1.94, "CCSD(T)": 1.89}], "agreement": {"margin": 0.05, "all methods": {"on_each_member's_sign": {"agree": 7, "disagree": 0}, "on_each_pair's_order": {"agree": 20, "disagree": 0, "too_close_to_tell": 1}}, "PBE0-D3(BJ) against ωB97M-V": {"on_each_member's_sign": {"agree": 7, "disagree": 0}, "on_each_pair's_order": {"agree": 21, "disagree": 0}, "mean_difference": -0.0229, "mean_absolute_difference_as_percent_of_the_mean_size": 1.6, "mean_absolute_difference_in_changes_between_members_as_percent_of_their_mean_size": 5.6}, "r²SCAN-D4 against ωB97M-V": {"on_each_member's_sign": {"agree": 7, "disagree": 0}, "on_each_pair's_order": {"agree": 20, "disagree": 0, "too_close_to_tell": 1}, "mean_difference": -0.129, "mean_absolute_difference_as_percent_of_the_mean_size": 4.1, "mean_absolute_difference_in_changes_between_members_as_percent_of_their_mean_size": 6.0}, "B2GP-PLYP-D3(BJ) against ωB97M-V": {"on_each_member's_sign": {"agree": 7, "disagree": 0}, "on_each_pair's_order": {"agree": 20, "disagree": 0, "too_close_to_tell": 1}, "mean_difference": 0.0114, "mean_absolute_difference_as_percent_of_the_mean_size": 2.1, "mean_absolute_difference_in_changes_between_members_as_percent_of_their_mean_size": 6.2}, "CCSD(T) against ωB97M-V": {"on_each_member's_sign": {"agree": 7, "disagree": 0}, "on_each_pair's_order": {"agree": 20, "disagree": 0, "too_close_to_tell": 1}, "mean_difference": -0.0271, "mean_absolute_difference_as_percent_of_the_mean_size": 1.8, "mean_absolute_difference_in_changes_between_members_as_percent_of_their_mean_size": 5.6}}}, {"quantity": "the threshold at 0 K of dissociative ionisation, in eV", "methods_and_checks": ["A threshold is the least energy that an electron has to bring for the parts at rest, with no barrier or resonance calculated, and a negative one means that the step gives out energy. Single points in PySCF, in a triple-zeta basis with diffuse functions (quadruple zeta for CCSD(T)), on ωB97X-D3(BJ) structures, with a shared spin–orbit shift and, unless the value is vertical, zero-point energy. A member may never have been made. Each ion has the lowest form that any start reached. Other isomers weren't searched for, and may lie lower. The check that follows covers only the members that are marked as within it. On 16 measured thresholds of dissociative ionisation (of halomethanes, three hydrides and three carbonyls), ωB97M-V is off by a mean of 0.25 eV (2.1%), which passes the limit of 3% that was set beforehand, as do its trends."], "members": [{"member": "e⁻ + BH2(NHMe) → BH2⁺ + NHMe + 2 e⁻", "ωB97M-V": 14.07, "PBE0-D3(BJ)": 14.17, "r²SCAN-D4": 14.1, "B2GP-PLYP-D3(BJ)": 14.0, "CCSD(T)": 14.07}, {"member": "e⁻ + AlH2(NHMe) → AlH2⁺ + NHMe + 2 e⁻", "ωB97M-V": 11.36, "PBE0-D3(BJ)": 11.33, "r²SCAN-D4": 11.34, "B2GP-PLYP-D3(BJ)": 11.39, "CCSD(T)": 11.48}, {"member": "e⁻ + GaH2(NHMe) → GaH2⁺ + NHMe + 2 e⁻", "ωB97M-V": 10.61, "PBE0-D3(BJ)": 10.59, "r²SCAN-D4": 10.64, "B2GP-PLYP-D3(BJ)": 10.69, "CCSD(T)": 10.78}, {"member": "e⁻ + InH2(NHMe) → InH2⁺ + NHMe + 2 e⁻", "ωB97M-V": 9.62, "PBE0-D3(BJ)": 9.53, "r²SCAN-D4": 9.52, "B2GP-PLYP-D3(BJ)": 9.64, "CCSD(T)": 9.71}, {"member": "e⁻ + PH2(NHMe) → PH2⁺ + NHMe + 2 e⁻", "ωB97M-V": 12.77, "PBE0-D3(BJ)": 12.93, "r²SCAN-D4": 12.91, "B2GP-PLYP-D3(BJ)": 12.79, "CCSD(T)": 12.82}, {"member": "e⁻ + AsH2(NHMe) → AsH2⁺ + NHMe + 2 e⁻", "ωB97M-V": 11.8, "PBE0-D3(BJ)": 11.92, "r²SCAN-D4": 11.95, "B2GP-PLYP-D3(BJ)": 11.84, "CCSD(T)": 11.86}, {"member": "e⁻ + SbH2(NHMe) → SbH2⁺ + NHMe + 2 e⁻", "ωB97M-V": 10.91, "PBE0-D3(BJ)": 10.94, "r²SCAN-D4": 10.95, "B2GP-PLYP-D3(BJ)": 10.91, "CCSD(T)": 10.92}], "agreement": {"margin": 0.05, "all methods": {"on_each_member's_sign": {"agree": 7, "disagree": 0}, "on_each_pair's_order": {"agree": 21, "disagree": 0}}, "PBE0-D3(BJ) against ωB97M-V": {"on_each_member's_sign": {"agree": 7, "disagree": 0}, "on_each_pair's_order": {"agree": 21, "disagree": 0}, "mean_difference": 0.0386, "mean_absolute_difference_as_percent_of_the_mean_size": 0.7, "mean_absolute_difference_in_changes_between_members_as_percent_of_their_mean_size": 6.3}, "r²SCAN-D4 against ωB97M-V": {"on_each_member's_sign": {"agree": 7, "disagree": 0}, "on_each_pair's_order": {"agree": 21, "disagree": 0}, "mean_difference": 0.0386, "mean_absolute_difference_as_percent_of_the_mean_size": 0.6, "mean_absolute_difference_in_changes_between_members_as_percent_of_their_mean_size": 5.8}, "B2GP-PLYP-D3(BJ) against ωB97M-V": {"on_each_member's_sign": {"agree": 7, "disagree": 0}, "on_each_pair's_order": {"agree": 21, "disagree": 0}, "mean_difference": 0.0171, "mean_absolute_difference_as_percent_of_the_mean_size": 0.3, "mean_absolute_difference_in_changes_between_members_as_percent_of_their_mean_size": 2.9}, "CCSD(T) against ωB97M-V": {"on_each_member's_sign": {"agree": 7, "disagree": 0}, "on_each_pair's_order": {"agree": 21, "disagree": 0}, "mean_difference": 0.0714, "mean_absolute_difference_as_percent_of_the_mean_size": 0.6, "mean_absolute_difference_in_changes_between_members_as_percent_of_their_mean_size": 4.1}}}, {"quantity": "the threshold at 0 K of dissociative attachment, with the electron on what remains, in eV", "methods_and_checks": ["A threshold is the least energy that an electron has to bring for the parts at rest, with no barrier or resonance calculated, and a negative one means that the step gives out energy. Single points in PySCF, in a triple-zeta basis with diffuse functions (quadruple zeta for CCSD(T)), on ωB97X-D3(BJ) structures, with a shared spin–orbit shift and, unless the value is vertical, zero-point energy. A member may never have been made. Each ion has the lowest form that any start reached. Other isomers weren't searched for, and may lie lower. Thresholds of attachment aren't checked against measurements."], "members": [{"member": "e⁻ + BH2(NHMe) → BH2⁻ + NHMe", "note": "The singlet of BH2⁻ lies too close to its triplet to be sure of its spin.", "ωB97M-V": 5.64, "PBE0-D3(BJ)": 5.34, "r²SCAN-D4": 5.07, "B2GP-PLYP-D3(BJ)": 5.65, "CCSD(T)": 5.59}, {"member": "e⁻ + AlH2(NHMe) → AlH2⁻ + NHMe", "ωB97M-V": 3.28, "PBE0-D3(BJ)": 3.12, "r²SCAN-D4": 3.12, "B2GP-PLYP-D3(BJ)": 3.4, "CCSD(T)": 3.26}, {"member": "e⁻ + GaH2(NHMe) → GaH2⁻ + NHMe", "ωB97M-V": 2.47, "PBE0-D3(BJ)": 2.43, "r²SCAN-D4": 2.37, "B2GP-PLYP-D3(BJ)": 2.66, "CCSD(T)": 2.59}, {"member": "e⁻ + InH2(NHMe) → InH2⁻ + NHMe", "ωB97M-V": 1.6, "PBE0-D3(BJ)": 1.5, "r²SCAN-D4": 1.42, "B2GP-PLYP-D3(BJ)": 1.67, "CCSD(T)": 1.62}, {"member": "e⁻ + PH2(NHMe) → PH2⁻ + NHMe", "ωB97M-V": 1.86, "PBE0-D3(BJ)": 1.8, "r²SCAN-D4": 1.63, "B2GP-PLYP-D3(BJ)": 1.89, "CCSD(T)": 1.81}, {"member": "e⁻ + AsH2(NHMe) → AsH2⁻ + NHMe", "ωB97M-V": 1.3, "PBE0-D3(BJ)": 1.26, "r²SCAN-D4": 1.12, "B2GP-PLYP-D3(BJ)": 1.37, "CCSD(T)": 1.29}, {"member": "e⁻ + SbH2(NHMe) → SbH2⁻ + NHMe", "ωB97M-V": 0.96, "PBE0-D3(BJ)": 0.91, "r²SCAN-D4": 0.8, "B2GP-PLYP-D3(BJ)": 1.05, "CCSD(T)": 1.0}], "agreement": {"margin": 0.05, "all methods": {"on_each_member's_sign": {"agree": 7, "disagree": 0}, "on_each_pair's_order": {"agree": 21, "disagree": 0}}, "PBE0-D3(BJ) against ωB97M-V": {"on_each_member's_sign": {"agree": 7, "disagree": 0}, "on_each_pair's_order": {"agree": 21, "disagree": 0}, "mean_difference": -0.107, "mean_absolute_difference_as_percent_of_the_mean_size": 4.4, "mean_absolute_difference_in_changes_between_members_as_percent_of_their_mean_size": 5.7}, "r²SCAN-D4 against ωB97M-V": {"on_each_member's_sign": {"agree": 7, "disagree": 0}, "on_each_pair's_order": {"agree": 21, "disagree": 0}, "mean_difference": -0.226, "mean_absolute_difference_as_percent_of_the_mean_size": 9.2, "mean_absolute_difference_in_changes_between_members_as_percent_of_their_mean_size": 8.3}, "B2GP-PLYP-D3(BJ) against ωB97M-V": {"on_each_member's_sign": {"agree": 7, "disagree": 0}, "on_each_pair's_order": {"agree": 21, "disagree": 0}, "mean_difference": 0.0829, "mean_absolute_difference_as_percent_of_the_mean_size": 3.4, "mean_absolute_difference_in_changes_between_members_as_percent_of_their_mean_size": 3.9}, "CCSD(T) against ωB97M-V": {"on_each_member's_sign": {"agree": 7, "disagree": 0}, "on_each_pair's_order": {"agree": 21, "disagree": 0}, "mean_difference": 0.00714, "mean_absolute_difference_as_percent_of_the_mean_size": 1.8, "mean_absolute_difference_in_changes_between_members_as_percent_of_their_mean_size": 3.9}}}]}